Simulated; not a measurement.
{"formula": "YScCF2", "space_group": "P3m1", "property": "surface energy and band edges", "of": {"face": "(0 0 0 1)", "terminations": ["F, with Y at 1.15 Å beneath it as cut", "F, with Sc at 0.99 Å beneath it as cut"]}, "method": {"name": "r²SCAN on a slab", "program": "dft"}, "notes": ["The cut breaks 9.3 Sc–F (2.44 Å) and 9.3 Y–F (2.60 Å) bonds per nm², for the two new faces together.", "The slab's two sides differ, so its energy and stress are their means, and any pair of numbers is in the order of the terminations.", "The slab is bare and stoichiometric. A learned potential (PET-OMat) chose its cut.", "The remaining notes are on the crystal's structure and ground state.", "The gap in r²SCAN is typically 20 to 30% too narrow, by our tests."], "caution": "Some of these results are doubtful; see the notes after them.", "values": {"mean_surface_energy_J_per_m2": null, "ionisation_energy_eV": null, "electron_affinity_eV": null}, "structure": {"cell": {"a": 3.522, "c": 6.194}, "sites": [["Y", "1a", 0, 0, 0], ["Sc", "1b", "1/3", "2/3", 0.4204], ["C", "1c", "2/3", "1/3", 0.2208], ["F", "1a", 0, 0, 0.5801], ["F", "1b", "1/3", "2/3", 0.8148]], "relaxed_in": "r²SCAN", "starting_structure": "a calculated one from the Open Quantum Materials Database", "slab": {"atoms": 20, "thickness_A": 24.8, "surface_cell": {"a": 3.52, "b": 3.52, "gamma": 120.0}}}, "ground_state": {"method": "r²SCAN", "program": "dft", "energy_above_hull_meV_per_atom": 61, "magnetic_order": "none"}, "notes_on_the_results": {"notes": ["As cut, the slab has an electric field inside, from a polar cut or from charge that passes between its sides, and it wasn't relaxed. Another termination of this face needn't have one. Such a field tilts a slab's levels, and makes its energy depend on its thickness. So its figures are unreliable, and none is given as a value."], "on_the_method": {"known_error": "None applies, since it gives no value."}}, "run_times": {"this_property": ["The learned potential PET-OMat, first guess at the structure, which DFT may not use (5 atoms): 6 s on 4 vCPUs (AMD EPYC).", "The learned potential PET-OMat, screening and relaxations of candidate slabs (at most 128 atoms, 12 faces): 2.9 min on 16 vCPUs (AMD EPYC).", "r²SCAN single point, 2 runs: 8 s (5 atoms, 144 k-points) and 21 s (20 atoms, 36 k-points, cell with vacuum) on 4 vCPUs (Intel Xeon).", "r²SCAN single point with band energies, 2 runs (5 atoms, bands at 1 k-point): 8 s (144 k-points) and 8 s (243 k-points) on 4 vCPUs (Intel Xeon).", "HSE06 single point with band energies (5 atoms, 243 k-points, bands at 3 k-points): 14 s on 16 vCPUs (AMD EPYC).", "Together these used 54 vCPU-minutes."]}}